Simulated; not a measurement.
{"formula": "Sc2PdZn16", "space_group": "R3m", "property": "orbital make-up of the electronic states", "method": {"name": "r²SCAN, with Löwdin's projections of the states", "program": "our DFT code", "known_error": "In our tests on 61 crystals, our DFT code and VASP agreed within 0.05 eV on a centre and 1 point on a share nine times in ten, but another choice of orbitals often changes a share by 10 to 60% of itself, and typically moves a centre by 0.1 eV, or by 0.3 for an early metal's d and 0.7 for a metal's p."}, "notes": ["Our DFT code projects the states on free atoms' orbitals, made orthogonal by Löwdin's method, and our own script averages over energy, so counts and shares are approximate.", "A shell's centre is the mean energy of the middle 80% of its filled states, over all its element's atoms, and its marks are the means around their 10% and 90% points. Its count includes its share of the bonds, so a formally empty shell has one too.", "In our tests against measurement (in arXiv:1505.05245 and arXiv:2007.11150), r²SCAN put the d states of Zn and Cd 1.6 to 3.2 eV too high.", "Energies are from the Fermi level, and states are counted down to −12 eV, or −17 for Sc 3d and Zn 3d. A shell may have gaps between its marks, so its centre is a mean and needn't be a level. Weight in a distant band can pull a mark far out, and the centre too.", "Densities of states are of both spins, and are converged to about 5%, except beside narrow peaks and in dips. Those at the Fermi level are averaged over about 0.1 eV, so beside a steep edge they take in its tail.", "The d shell of Sc is wide enough to take in part of the neighbours' states, so its weight in the filled states and at the Fermi level can be too high."], "caution": "Some of these results are doubtful; see the notes after them.", "values": {"filled_shells": {"Sc 3d": {"electrons_per_atom": 2.3, "centre_eV": -1.54, "lower_mark_eV": -5.6, "upper_mark_eV": -0.2}, "Pd 4d": {"electrons_per_atom": 9.6, "centre_eV": -3.23, "lower_mark_eV": -5.2, "upper_mark_eV": -2.0}, "Zn 3d": {"electrons_per_atom": 10.0, "centre_eV": -7.78, "lower_mark_eV": -8.5, "upper_mark_eV": -7.2}}, "states_at_the_fermi_level_per_eV_per_atom": 0.34, "mean_states_per_eV_per_atom_in_ranges_from_the_fermi_level": {"−1.5 to 0 eV": 0.35, "−0.3 to 0 eV": 0.37, "0 to 0.3 eV": 0.28, "0 to 1.5 eV": 0.26}, "shares_at_the_fermi_level_percent": {"Sc 3d": 38, "Pd 4d": 3, "Zn 3d": 2, "the rest": 57}, "states_at_the_fermi_level_per_eV_per_atom_of_its_element": {"Sc 3d": 1.23, "Pd 4d": 0.17, "Zn 3d": 0.008}}, "structure": {"cell": {"a": 8.731, "c": 12.862}, "sites": [["Sc", "3a", 0, 0, 0], ["Sc", "3a", 0, 0, 0.3323], ["Pd", "3a", 0, 0, 0.5673], ["Zn", "3a", 0, 0, 0.7701], ["Zn", "9b", 0.1637, 0.8363, 0.1485], ["Zn", "9b", 0.1659, 0.8341, 0.4975], ["Zn", "9b", 0.1736, 0.8264, 0.8463], ["Zn", "18c", 0.0354, 0.3681, 0.3302]], "relaxed_in": "r²SCAN", "starting_structure": "a calculated one from the Alexandria database"}, "ground_state": {"method": "r²SCAN", "program": "our DFT code", "energy_above_hull_meV_per_atom": 8, "magnetic_order": "none"}, "notes_on_the_results": {"notes": ["Within 1.5 eV of the Fermi level the density of states, per eV and atom and averaged over about 0.1 eV, is highest (0.41) at −1.35 eV. Within 1.5 eV of the Fermi level it is lowest (0.22) at +0.55 eV.", "The rest of the states lies in shells that aren't named, such as most elements' outer s, or in no orbital, as between the atoms. At the Fermi level it is so large that the named shells are a poor description. Most metals' empty p shells aren't projected on, so their neighbours' counts and shares take in part of that weight."]}, "run_times": {"this_property": ["Our DFT code, r²SCAN single point with density of states (19 atoms, 6×6×6 k-mesh, 10×10×10 k-mesh for the density of states): 66 s on 16 vCPUs (AMD EPYC)."]}}